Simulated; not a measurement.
{"formula": "InAlRuO6", "space_group": "P-31c", "property": "relaxed structure and formation energy", "method": {"name": "r²SCAN", "program": "dft", "known_error": "On oxides and halides in our tests, it missed measured formation enthalpies by 0.07 eV per atom and volumes by 1% on average. Its competing phases and elements may have used any of our builds. Put on one zero, their energies agreed within 0.13 meV per atom in nine of ten, but about one magnetic run in fifty ended in another state."}, "notes": ["A learned potential took the relaxation's first steps, and DFT finished it. No distortion of lower symmetry was looked for, except any that an order of spins or orbitals brings, so the crystal may be unstable against one.", "The hull is built from a list of measured and predicted phases of these elements, in the same method. Most of those were relaxed by a learned potential and then loosely by DFT, which in a few left the potential's cell as it was.", "In our tests the cohesive energies of 22 transition metals missed by 0.4 eV per atom on average, and a compound carries its elements' errors in proportion.", "The states at the Fermi level are averaged over about 0.1 eV.", "Our list of phases has no other structure of this formula, so none was compared.", "Without a U, r²SCAN can turn an insulating oxide or halide with moments into a metal.", "The calculation leaves out spin–orbit coupling, which is strong on Ru, and can change or remove the moments, and with them the order and any gap.", "r²SCAN can give a metal moments that are too large, or that the real one lacks, and can choose the wrong order."], "caution": "Some of these results are doubtful; see the notes after them.", "values": {"formation_energy_eV_per_atom": -1.793, "energy_above_hull_meV_per_atom": 50, "cohesive_energy_eV_per_atom": 5.05, "band_gap_eV": 0.0, "states_at_fermi_level_per_eV_per_atom": 0.32, "unenhanced_sommerfeld_coefficient_mJ_per_K2_per_mol_of_atoms": 0.76, "density_g_per_cm3": 5.79, "volume_Å3_per_atom": 10.8, "magnetic_order": "ferromagnetic", "kind_of_order_is_decided_in_this_method": true, "net_moment_μB_per_formula_unit": 2.0, "dimensions_of_bonding": 3, "is_polar": false, "nearest_neighbours_Å": {"Al–O": 1.89, "Ru–O": 1.91, "In–O": 2.18}, "neighbours": {"In": "6 O at 2.18 Å [InO₆ octahedron]", "Al": "6 O at 1.89 Å [AlO₆ octahedron, angles 82 to 93°]", "Ru": "6 O at 1.91 Å [RuO₆ octahedron, angles 81 to 94°]", "O": "1 Al at 1.89 Å, 1 Ru at 1.91 Å (Al–O–Ru 98°) and 1 In at 2.18 Å"}, "shortest_distances_of_other_pairs_Å": {"Al–Ru": 2.87, "In–Al": 3.66, "In–Ru": 3.66}, "lowest_mixture_of_other_formulas": [{"formula": "AlRuO4", "space_group": "I4_1md", "share_of_atoms": 0.667, "formation_energy_eV_per_atom": -1.991, "structure_is_from": "our own calculations"}, {"formula": "In2O3", "space_group": "Ia-3", "share_of_atoms": 0.278, "formation_energy_eV_per_atom": -1.851, "structure_is_from": "the Materials Project"}, {"formula": "O2", "space_group": "C2/m", "share_of_atoms": 0.056, "formation_energy_eV_per_atom": -0.028, "structure_is_from": "the Materials Project"}], "energy_above_that_mixture_meV_per_atom": 50}, "structure": {"cell": {"a": 4.969, "c": 9.088}, "sites": [["In", "2b", 0, 0, 0], ["Al", "2c", "1/3", "2/3", 0.25], ["Ru", "2d", "2/3", "1/3", 0.25], ["O", "12i", 0.0039, 0.3612, 0.137]], "relaxed_in": "r²SCAN", "before_relaxation": {"source": "a calculated one from the Alexandria database", "space_group": "P-31c", "cell": {"a": 5.035, "c": 9.215}, "sites": [["In", "2b", 0, 0, 0], ["Al", "2c", "1/3", "2/3", 0.25], ["Ru", "2d", "2/3", "1/3", 0.25], ["O", "12i", 0.0053, 0.362, 0.1373]]}}, "notes_on_the_results": {"notes": ["Through its 6 O, In shares corners with 6 Al and 6 Ru. Through its 6 O, Al shares edges with 3 Ru, and corners with 6 In. Through its 6 O, Ru shares edges with 3 Al, and corners with 6 In.", "The formation energy is relative to tetragonal In, fcc Al, hcp Ru and O₂ molecules.", "The Ru ions lie on a symmetry axis and, by a rough count from the net moment, may have their d level partly filled. Uniform strains that split it led to no clearly lower state, but no run started from a Jahn–Teller distortion that alternates from ion to ion. So r²SCAN could have missed a gap that needs such a distortion, or an order of the orbitals or charges."]}, "run_times": {"relaxation_and_ground_state": ["The learned potential PET-MAD, first guess at the structure, which DFT may not use (18 atoms): 13 s on 4 vCPUs (Intel Xeon).", "r²SCAN single point, 3 runs (18 atoms): from 9 s (196 k-points, light settings) to 19 s (144 k-points, spin-polarised, light settings) on 4 vCPUs (AMD EPYC), summing to 44 s.", "r²SCAN single point, 15 runs (spin-polarised): from 7 s (18 atoms, 192 k-points, light settings) to 1.9 min (72 atoms, 192 k-points) on 16 vCPUs (AMD EPYC), summing to 6.5 min.", "r²SCAN relaxation, 4 runs (spin-polarised): from 17 s (18 atoms, 256 k-points, 5 steps) to 1.9 min (72 atoms, 54 k-points, 8 steps) on 16 vCPUs (AMD EPYC), summing to 3.3 min.", "r²SCAN single point with band energies, 3 runs (18 atoms, 768 k-points, spin-polarised): from 18 s (bands at 12 k-points) to 31 s (bands at 151 k-points) on 16 vCPUs (AMD EPYC), summing to 70 s.", "Together these used 3.0 vCPU-hours."]}}